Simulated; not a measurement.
{"fragment": "B", "formula": "B", "face": "Ru(10-11)", "about": "Part of a network of reactions for the thermal atomic layer deposition of Ru on itself. The slab was cut from the crystal at rev-vdW-DF2's lattice (a = 2.711, c = 4.276 Å), and is 6.5 Å thick, with its lowest 50% of atoms held. In rev-vdW-DF2 its surface energy is 10% above that of the lowest face that was tried, (0001). In rev-vdW-DF2's tests of this slab with Cl, CO and an adatom, a finer k-mesh than the energies' moved an energy of adsorption by up to 0.02 eV (1.0%), a wider cell (where the site was the same) by 0.008 eV (0.4%), and more held layers by 0.09 eV (4.8%), where the percentages are of those energies' mean size.", "method": "Plane-wave PAW DFT. rev-vdW-DF2 made the structures and vibrations, from starts that learned potentials proposed, and r²SCAN+rVV10, optB88-vdW and RPBE are single points on those structures. optB88-vdW is close kin to rev-vdW-DF2, so their agreement shows little, and RPBE has no dispersion, so it binds large fragments too weakly. A star marks what is adsorbed. Each fragment is alone in its cell on a clean face, where a film that grows is crowded and rough. Energies are electronic, with no zero-point energy unless they say so. The slab is Ru56, with its lowest 28 atoms held, in a cell of 0.93 nm² by 20 Å, with a dipole correction. Its k-mesh is 2×2 shifted for structures and 3×3 for energies, which are extrapolated from a Gaussian smearing of 0.2 eV. Each energy had a search for lower electronic states. rev-vdW-DF2's also tested for a magnet, and the other methods have spin only where it found one. Free molecules and solids were relaxed in rev-vdW-DF2 too, in cells and meshes of their own, and each method has one cutoff for them and the slab. Atoms count as bonded within 1.22 times the sum of their covalent radii plus 0.1 Å, and hollows of different stacking aren't told apart. Wavenumbers are with the slab held still, so by the reduced mass the stretch of a bond to one of its atoms is too low, by up to about half where that atom is much the lighter.", "search": "The learned potential PET-MAD relaxed 32 starts, which were made by docking it at random sites. Another learned potential relaxed 48 more starts. DFT relaxed 2 of the proposed structures.", "known_errors": ["Against 9 binding energies of H, O and small molecules on Ru, Rh and Ir, derived from measurements, the mean absolute error was 0.33 eV (29% of the mean size) in rev-vdW-DF2, 0.49 (43%) in r²SCAN+rVV10, 0.33 (29%) in optB88-vdW and 0.29 (25%) in RPBE. In rev-vdW-DF2, all of them were too strong. RPBE's error is mostly that of NH₃ and two alkanes, which it binds too weakly or not at all. In rev-vdW-DF2, 7 differences between them of over 0.2 eV (0.61 on average) were 25% off, and 100% had the right sign. So rev-vdW-DF2 missed our pass mark (0.2 eV and 25%, with differences under 50% off and 85% right in sign). Trends between faces are barely tested. No measured case had a halogen, a precursor or a large ligand, or was on Mo or a compound.", "No measured case had B, Si, P, a bare cluster or a C–C scission, and the error in an energy of formation grows with each atom.", "A random 75 early fragments were searched again, about three times as hard and from another seed. In rev-vdW-DF2 that found a state over 0.1 eV lower (3% of a mean formation energy) in 6 of them, by at most 0.8 eV. The larger ones among them had had about 50 to 65 starts on PET-MAD, where later ones have 112."], "formation_energy_eV": {"reaction": "BH3(g) → B* + 1.5 H2(g)", "rev-vdW-DF2": -2.23, "r²SCAN+rVV10": -2.43, "optB88-vdW": -2.01, "RPBE": -1.93, "range": "0.50 eV, 23% of their mean size (0.42 eV without RPBE)", "signs": "agree"}, "in_rev-vdW-DF2": {"bonded": "B to 5 Ru", "bonds_to_the_slab_Å": {"B1–Ru(s)": [2.08, 2.08, 2.09, 2.1, 2.53]}, "bader_charge_e": -0.14, "work_function_eV": {"clean": 5.2, "with_it": 5.29}, "d_band_centre_of_the_bonded_atoms_when_clean_eV": -1.47, "largest_move_of_a_slab_atom_Å": 0.09, "wavenumbers_cm-1": "381 557 564", "poses_and_their_eV_above_it_on_the_structures_mesh": [["B to 5 Ru", 0.0], ["B to 3 Ru", 1.21]], "structure_Å": "B1 0.00 0.00 0.58; Ru(s) -0.25 0.00 -1.94; Ru(s) 1.35 1.38 -0.23; Ru(s) 1.35 -1.38 -0.23; Ru(s) -1.41 1.43 0.04; Ru(s) -1.41 -1.43 0.04"}, "run_times": ["a search for a fragment's poses with the learned potential PET-MAD (57 atoms): 52 s on 16 vCPUs (AMD EPYC).", "relaxations with a learned potential, and not DFT (57 atoms): 5 s on one shared H100.", "rev-vdW-DF2 relaxation of a slab, 3 runs (56 to 57 atoms): 22 to 35 s each on 16 vCPUs (AMD EPYC).", "rev-vdW-DF2 single point on a slab, with a search for lower electronic states, 3 runs (56 to 57 atoms): 19 to 235 s each on 16 vCPUs (AMD EPYC, Intel Xeon).", "r²SCAN+rVV10 single point on a slab, with a search for lower electronic states, 2 runs (56 to 57 atoms): 77 to 122 s each on 16 vCPUs (AMD EPYC).", "optB88-vdW single point on a slab, with a search for lower electronic states, 2 runs (56 to 57 atoms): 26 to 29 s each on 16 vCPUs (AMD EPYC).", "RPBE single point on a slab, with a search for lower electronic states, 2 runs (56 to 57 atoms): 19 to 73 s each on 16 vCPUs (AMD EPYC).", "rev-vdW-DF2 force constants of an adsorbate by finite differences in the DFT code (57 atoms): 127 s on 16 vCPUs (Intel Xeon)."]}